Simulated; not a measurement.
{"formula": "La2Ti2O5Se2", "space_group": "C2/m", "property": "dielectric response", "method": {"name": "r²SCAN perturbation theory, at 0 K", "program": "dft"}, "notes": ["In our tests on crystals that have gaps under 1.5 eV and no Pb or Bi, the electronic permittivity was up to 40% off.", "The indices and the reflectance, at normal incidence, hold well below the gap and above the vibrations, and the polarisability is by Clausius and Mossotti's relation. A single permittivity is a mean over directions, and the single index and the reflectance follow from the mean electronic permittivity. The principal indices are listed lowest first, and the birefringence is their spread.", "Tensors have x along a and y in the plane of a and b, and a Born tensor is that of the atom at its site's listed position, with a row for each direction of the field. An element's sites are numbered in the structure's order.", "The listed frequencies are harmonic, at Γ and transverse, with each degenerate set given once. Stability away from Γ wasn't calculated."], "caution": "Some of these results are doubtful; see the notes after them.", "structure": {"cell": {"a": 5.594, "b": 5.588, "c": 12.422, "beta": 102.67}, "sites": [["La", "4i", 0.3429, 0, 0.6853], ["Ti", "4i", 0.0549, 0, 0.1478], ["O", "2a", 0, 0, 0], ["O", "8j", 0.1499, 0.246, 0.8184], ["Se", "4i", 0.2013, 0, 0.4019]], "relaxed_in": "r²SCAN", "starting_structure": "a calculated one from the Alexandria database"}, "values": {"static_permittivity": 33.6, "electronic_permittivity": 6.62, "ionic_permittivity": 27.0, "refractive_index": 2.57, "principal_refractive_indices": [2.472, 2.562, 2.681], "birefringence": 0.209, "reflectance_below_the_gap": 0.194, "electronic_polarisability_Å3_per_formula_unit": 29.5, "static_permittivity_tensor": [[29.3, 0, -11.9], [0, 39.3, 0], [-11.9, 0, 32.3]], "electronic_permittivity_tensor": [[6.39, 0, -0.47], [0, 6.56, 0], [-0.47, 0, 6.91]], "born_charges_e": [{"site": "La", "mean": 3.93, "tensor": [[4.27, 0, -0.24], [0, 4.27, 0], [-0.04, 0, 3.25]]}, {"site": "Ti", "mean": 6.43, "tensor": [[5.42, 0, -0.76], [0, 6.0, 0], [-1.42, 0, 7.88]]}, {"site": "O1", "mean": -3.7, "tensor": [[-0.88, 0, 0.99], [0, -0.82, 0], [0.83, 0, -9.41]]}, {"site": "O2", "mean": -3.03, "tensor": [[-3.33, -1.39, 0.18], [-1.52, -3.64, 0.39], [0.52, 0.57, -2.11]]}, {"site": "Se", "mean": -2.46, "tensor": [[-2.59, 0, 0.14], [0, -2.58, 0], [0.01, 0, -2.21]]}], "infrared_active_frequencies_cm-1": [108, 131, 132, 175, 181, 187, 217, 227, 237, 275, 291, 401, 440, 469, 867], "permittivity_that_each_adds": [6.79, 2.28, 0.98, 0.2, 0.43, 1.66, 3.71, 0.41, 4.27, 3.84, 0.01, 0.89, 0.22, 0.6, 0.72], "other_optical_frequencies_cm-1": [51, 52, 89, 149, 156, 174, 188, 189, 236, 279, 298, 343, 438, 462, 572], "highest_polar_longitudinal_frequency_cm-1": 1014}, "ground_state": {"method": "r²SCAN", "program": "dft", "energy_above_hull_meV_per_atom": 42, "magnetic_order": "none"}, "notes_on_the_results": {"notes": ["The k-mesh may be coarse for the vibrations. It wasn't refined further, since a small error in their forces would change the static permittivity by under 4%.", "The least direct gap is only 0.95 eV in r²SCAN, whose gaps are usually too narrow, so the electronic permittivity and the figures that grow with it may be too large. In our tests r²SCAN's ε∞ was 7% above measurement in GaAs, but 29% in Cu₂O, whose band edge has d states.", "Of the 27.0 that the ions add to the mean permittivity, 6.79 comes from the vibration at 108 cm⁻¹ (kinetic energy 67% Se and 20% Ti), 4.27 from that at 237 cm⁻¹ (93% O) and 3.84 from that at 275 cm⁻¹ (75% O and 18% Ti). The polar vibrations' mean frequency, weighted by what each adds and taken over inverse squares, is 160 cm⁻¹.", "The lowest optical vibration's kinetic energy is 55% La, 24% Se and 12% Ti, and the highest one's 90% O.", "The structure's symmetry forbids piezoelectricity.", "The remaining notes are on the crystal's structure and ground state.", "At its size, the gap in r²SCAN is typically 20 to 40% too narrow, by our tests, and can be under half the real one."], "on_the_method": {"known_error": "In our tests against measurements, in r²SCAN, electronic permittivities over 5, in transition metals' compounds, were typically 16% too high (12 crystals), and static ones from 20 to 40 were 16% off (20, mostly measured at room temperature)."}}, "run_times": {"this_property": ["r²SCAN DFPT Γ-point phonons, permittivity and Born charges with their ground state (11 atoms, 120 k-points, further k-points of its own for the field's response): 71 s on 16 vCPUs (AMD EPYC)."]}}